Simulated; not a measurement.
{"film": "amorphous InGaZnO₄ (cooled at 270 K/ps)", "defect": "one added H", "method": "Plane-wave PAW DFT in VASP 6.6.1, with the potentials In_d, Ga_d_GW, Zn, O and H, at 450 eV, in a periodic amorphous cell of about 72 metal atoms, made self-consistent at the one k-point (¼, ¼, ¼). Each run begins with a rough one in PBEsol, which in a charged cell gives a BRMIX warning, as it starts from neutral atoms. Every run is a single point at a structure that r²SCAN relaxed in our DFT code, in a cell that a learned potential had quenched. A defect's structure is a minimum from a search about one site. It needn't be the lowest there, nor its charge the stable one. The cell has one defect for about 100 O, and a uniform background cancels any charge. Its O are matched to the perfect film's by the least movement, which also names any vacant site, and a distance from the defect is from the nearest of that site and its H. The O K edge is the absorption of X-rays by one O's 1s electron, in the dipole approximation, as the mean of three polarisations. The cell is made self-consistent, without spin, with a whole 1s electron or half of one taken from that O and from the cell, in the meta-GGA r²SCAN or LAK. With that density held, the empty levels are found at four special k-points. A line's energy is its level, plus the cost in total energy of the whole hole in the same functional, plus one constant for each method, which puts crystalline ZnO's highest peak at 537.6 eV, the median of seven published spectra, which span 1.1 eV. Lines are Gaussians, 1 eV wide at half height, and there are no vibrations or excitations of a second electron. Everything is for 528 to 548 eV. The edge is where the cross-section first reaches 0.25 Mb, the mean energy is weighted by it, and a peak is a maximum that stands out by 3% of the highest. An initial-state shift is the depth of r²SCAN's 1s level with no hole, less the mean in the perfect cell. For that, the levels of the half of the atoms that lie furthest from the defect are aligned with the perfect cell's. The O is the hydroxyl's, or at a vacancy the one within 4 Å whose level the vacancy changes most, up or down. It's compared with the O at the same site of the perfect film. A film's spectrum would be the mean over all its O. The initial-state shifts aren't corrected for the charged defect's periodic images or background. In, Ga and Zn count as bonded to O within 2.65, 2.35 and 2.5 Å, and to H within 2.45, 2.2 and 2.25, and H to O within 1.3.", "film's_making": "The film is modelled by 8 cubic, periodic and stoichiometric cells of 168 atoms, with no surface and no hydrogen of their own. A learned potential cooled each from a melt, at 270 K/ps from 1,900 to 700 K, at no pressure. r²SCAN relaxed the cells to zero pressure, though a cube keeps a shear stress of about 1 GPa, and aged them: it put a vacancy (neutral, and +2) or a proton at each O, or a hydride beside each metal atom, relaxed, undid that and relaxed again, and kept any form that was over 0.04 eV lower with no O–O or metal–metal bond. A wider search can still find lower ones. A sputtered or ALD film isn't made so, and its structure may differ.", "known_errors": "At three sites in r²SCAN with a whole hole, a 3×3×3 mesh in place of the four k-points changed the cross-section by 1% on average, and moved the edge and peaks by at most 0.1 eV, though a faint peak can come or go. No larger cell was tried, and no second code has repeated a spectrum.", "lab_check": "Six measured peaks of crystalline β-Ga₂O₃, In₂O₃ and Mg(OH)₂ were compared with our nearest ones. On the scale that we had fixed beforehand, from the highest peaks of ZnO and MgO, r²SCAN's with a whole hole were 1.0 eV off on average, or 30% of the peaks' spacing, which misses our bar of 15%. That matched different peaks of MgO, so after seeing the spectra we set the scale here on ZnO alone. On it the miss is 0.5 eV (15%) with a whole hole in either functional, which is no fresh test. Half a hole does as well on the oxides, but gives no separate first peak in the hydroxide. The heights weren't checked, and we found no measured spectrum of a film like these or of a defect.", "series": "O K edges: added H atoms in amorphous InGaZnO₄ (cooled at 270 K/ps)", "cell": {"name": "cell 1, site 88", "atoms_with_no_defect": "In24 Ga24 Zn24 O96", "side_Å": 13.06, "film's_density_g/cm³": 5.75}, "charge": "+1", "hydrogen_is": "a hydroxyl", "atoms_within_4_Å_of_the_defect_or_described_below,_by_their_numbers_in_this_cell,_xyz_in_Å": "H 168: 0.00 0.00 0.00; O 88: 0.14 -0.25 0.94; O 165: -0.43 0.81 -1.54; Ga 41: -1.07 -1.57 1.51; Ga 24: -2.14 1.27 -0.81; In 1: 0.04 1.69 2.08; O 154: 1.33 2.37 0.59; O 116: -1.76 1.96 0.91; In 5: 1.44 1.96 -1.45; O 124: 2.73 0.51 -0.80; Ga 42: -0.03 -0.42 -2.88; In 6: 2.73 0.17 1.25; O 128: 1.44 -1.44 -2.48; O 81: -2.14 -2.45 0.36; O 75: -3.12 -0.24 -0.96; O 139: 2.56 -1.90 1.08; O 164: -2.44 -0.59 2.34; O 134: 1.88 0.87 3.01; O 89: -0.28 -2.36 2.89; In 23: 3.36 -1.26 -1.63", "O": "atom 88", "is": "a hydroxyl's O", "neighbours_(and_how_many_O_each_metal_has)": "Ga at 1.87 Å (4 O), In at 2.26 Å (6 O); H at 0.983 Å", "from_the_defect_Å": 0.98, "in_the_perfect_film": "Ga at 1.81 Å (4 O), In at 2.07 Å (6 O), In at 2.26 Å (6 O)", "moved_from_there_Å": 0.38, "initial-state_shift_in_r²SCAN_eV": 1.28, "of_which_the_change_from_the_perfect_film_eV": 1.55, "absorption_in_the_perfect_film": {"cross-section_in_Mb_at_every_0.5_eV_from_528_eV": {"r²SCAN, whole hole": "0.00 0.00 0.00 0.00 0.00 0.03 0.09 0.22 0.44 0.73 1.01 0.97 0.72 0.59 0.61 0.59 0.60 0.70 0.81 0.78 0.70 0.66 0.65 0.60 0.62 0.64 0.56 0.48 0.46 0.43 0.39 0.39 0.39 0.37 0.35 0.32 0.30 0.30 0.31 0.30 0.33", "r²SCAN, half a hole": "0.00 0.00 0.00 0.00 0.02 0.05 0.12 0.23 0.38 0.62 0.91 0.94 0.82 0.77 0.72 0.66 0.67 0.78 0.86 0.85 0.85 0.84 0.80 0.79 0.82 0.79 0.70 0.64 0.61 0.55 0.51 0.50 0.48 0.44 0.40 0.37 0.36 0.36 0.34 0.36 0.38", "LAK, whole hole": "0.00 0.00 0.00 0.00 0.01 0.04 0.11 0.26 0.48 0.75 1.00 0.89 0.65 0.57 0.60 0.59 0.63 0.73 0.77 0.73 0.68 0.64 0.62 0.57 0.57 0.59 0.53 0.47 0.44 0.43 0.40 0.38 0.38 0.36 0.34 0.32 0.31 0.31 0.31 0.30 0.32"}, "peaks_in_eV_(and_Mb)": {"r²SCAN, whole hole": "533.2 (1.04), 537.1 (0.81), 540.4 (0.64)", "r²SCAN, half a hole": "533.3 (0.97), 537.0 (0.86), 540.1 (0.82)", "LAK, whole hole": "533.1 (1.01), 536.9 (0.77)"}, "edge_eV": {"r²SCAN, whole hole": 531.57, "r²SCAN, half a hole": 531.58, "LAK, whole hole": 531.48}, "mean_energy_eV": {"r²SCAN, whole hole": 538.43, "r²SCAN, half a hole": 538.73, "LAK, whole hole": 538.4}}, "absorption_with_the_defect": {"cross-section_in_Mb_at_every_0.5_eV_from_528_eV": {"r²SCAN, whole hole": "0.00 0.00 0.00 0.00 0.00 0.00 0.00 0.00 0.00 0.01 0.06 0.18 0.40 0.69 0.94 0.84 0.59 0.59 0.88 1.40 1.74 1.45 1.09 0.92 0.78 0.72 0.67 0.60 0.57 0.54 0.47 0.43 0.44 0.40 0.33 0.32 0.30 0.28 0.30 0.29 0.28", "r²SCAN, half a hole": "0.00 0.00 0.00 0.00 0.00 0.00 0.00 0.00 0.01 0.03 0.08 0.18 0.31 0.53 0.78 0.76 0.57 0.52 0.57 0.67 0.91 1.25 1.46 1.43 1.29 1.16 1.06 0.99 0.89 0.79 0.67 0.65 0.61 0.52 0.48 0.42 0.37 0.37 0.36 0.35 0.34", "LAK, whole hole": "0.00 0.00 0.00 0.00 0.00 0.00 0.00 0.00 0.00 0.01 0.06 0.17 0.40 0.67 0.91 0.82 0.61 0.62 0.90 1.42 1.68 1.36 1.03 0.91 0.78 0.70 0.65 0.58 0.55 0.53 0.49 0.43 0.42 0.40 0.33 0.31 0.30 0.28 0.30 0.30 0.28"}, "peaks_in_eV_(and_Mb)": {"r²SCAN, whole hole": "535.1 (0.95), 538.0 (1.74)", "r²SCAN, half a hole": "535.2 (0.82), 539.1 (1.47)", "LAK, whole hole": "535.1 (0.93), 537.9 (1.69)"}, "edge_eV": {"r²SCAN, whole hole": 533.68, "r²SCAN, half a hole": 533.8, "LAK, whole hole": 533.69}, "mean_energy_eV": {"r²SCAN, whole hole": 539.45, "r²SCAN, half a hole": 540.21, "LAK, whole hole": 539.47}}, "change_from_the_perfect_film_eV": {"edge": {"r²SCAN, whole hole": 2.11, "r²SCAN, half a hole": 2.22, "LAK, whole hole": 2.21}, "mean energy": {"r²SCAN, whole hole": 1.02, "r²SCAN, half a hole": 1.49, "LAK, whole hole": 1.07}}, "run_times": ["r²SCAN ground state, with core levels and field gradients, in VASP, 2 runs (168 to 169 atoms): 793 to 948 s each on 16 vCPUs (AMD EPYC, Intel Xeon).", "r²SCAN single point with a core hole, and its absorption at that density, in VASP, 2 runs (168 to 169 atoms): 2,971 to 2,972 s each on 16 vCPUs (AMD EPYC).", "r²SCAN single point with half a core hole, and its absorption at that density, in VASP, 2 runs (168 to 169 atoms): 1,631 to 3,316 s each on 16 vCPUs (AMD EPYC, Intel Xeon).", "LAK single point with a core hole, and its absorption at that density, in VASP, 2 runs (168 to 169 atoms): 1,882 to 3,125 s each on 16 vCPUs (AMD EPYC).", "LAK ground state, with core levels and field gradients, in VASP, 2 runs (168 to 169 atoms): 817 to 1,327 s each on 16 vCPUs (AMD EPYC, Intel Xeon)."]}